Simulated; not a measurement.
{"formula": "Cr2NiIr", "space_group": "P4/mmm", "property": "Bader charges", "method": {"name": "r²SCAN, with Bader's analysis of the density", "program": "our DFT code", "known_error": "In our tests on over 100 crystals, our DFT code's and VASP's mean charges of an element differed by 0.01 e in the median, and by about 0.3 e at most, in perchlorates, where our DFT code's match a calculation with all the electrons."}, "notes": ["A Bader charge is not an oxidation state: in a salt it's usually smaller, and in an alloy it also counts how the atoms share the space.", "Our own script averages the atoms' charges, and gives any maximum of the density on a bond between two like atoms of a non-metal or metalloid to those atoms.", "Electrons between the atoms, as in an electride, count as an atom's unless the density has a maximum there.", "The values leave out spin–orbit coupling.", "The remaining notes are on the crystal's structure and ground state.", "r²SCAN can give a metal moments that are too large, or that the real one lacks, and can choose the wrong order.", "r²SCAN's large moments on Cr made several metals' volumes over 5% too large in our tests."], "values": {"mean_charges_e": {"Cr": 0.79, "Ni": -0.33, "Ir": -1.24}, "mean_basin_volumes_Å3": {"Cr": 10.0, "Ni": 11.8, "Ir": 18.5}}, "structure": {"cell": {"a": 3.684, "c": 3.705}, "sites": [["Cr", "2e", 0, 0.5, 0.5], ["Ni", "1a", 0, 0, 0], ["Ir", "1c", 0.5, 0.5, 0]], "relaxed_in": "r²SCAN", "starting_structure": "a calculated one from the Alexandria database"}, "ground_state": {"method": "r²SCAN", "program": "our DFT code", "energy_above_hull_meV_per_atom": 0, "magnetic_order": "antiferromagnetic"}, "run_times": {"this_property": ["Our DFT code, r²SCAN single point with Bader charges (4 atoms, 4,056 k-points, spin-polarised): 29 s on 16 vCPUs (Intel Xeon)."]}}